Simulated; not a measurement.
{"formula": "BaSrPdO3", "space_group": "C2/m", "property": "lattice thermal conductivity", "of": {"temperature_K": 300}, "method": {"name": "the phonons' Boltzmann equation with three-phonon, four-phonon and isotope scattering, and wave-like tunnelling between branches, on forces from r²SCAN", "program": "The DFT code, phono3py 4.13 and FourPhonon 1.3, with our own scripts for the force constants", "known_error": "In our tests near 300 K, some in PBEsol, crystals that were too anharmonic for this method or had imaginary modes came out at 0.3 to 4 times the measured value."}, "notes": ["Ba and Sr are ordered here on sites with like surroundings, over which a real sample may mix them at random. The conductivity is the ordered model's. Scattering by disorder is left out, so the disordered alloy's may be several times lower, above all where it mixes unlike masses.", "An element's sites are numbered in the order in which the structure lists them.", "Wavevectors q are in the reciprocal axes of the conventional cell."], "caution": "Some of these results are doubtful; see the notes after them.", "structure": {"cell": {"a": 13.551, "b": 4.036, "c": 7.42, "beta": 105.82}, "sites": [["Ba", "4i", 0.1448, 0, 0.0749], ["Sr", "4i", 0.1473, 0, 0.5712], ["Pd", "4i", 0.4994, 0, 0.7402], ["O", "4i", 0.0005, 0, 0.7221], ["O", "4i", 0.3412, 0, 0.6598], ["O", "4i", 0.3433, 0, 0.1838]], "relaxed_in": "r²SCAN", "starting_structure": "a calculated one from the Alexandria database"}, "values": {"conductivity_W_per_m_K": null}, "ground_state": {"method": "r²SCAN", "program": "dft", "energy_above_hull_meV_per_atom": 3, "magnetic_order": "none"}, "notes_on_the_results": {"notes": ["The conductivity isn't settled, since at 300 K the calculated widths of its phonons are on average 20.3% of their frequencies, counting none as over 100%, and we trust this perturbation theory only up to 8%. Without four-phonon scattering, whose calculated rates are unsure once they are so high, the mean width would be 13.1%. The fitted force constants give no imaginary phonon.", "The solution itself came to 1.81 W/(m K), as a mean over directions. That and the figures below may be far off, and count as no values. In our tests, crystals that were too anharmonic mostly came out at 0.4 to 0.9 times their measured conductivities, but CuI at 4 times. The force constants were fitted to the forces in 118 randomly displaced supercells, with Born charges found by perturbation theory with r²SCAN.", "By direction, the solution came to 2.32 W/(m K) along a, 1.82 along b and 1.22 along c, and its principal values are 1.22, 1.82 and 2.38. The lowest lies 3° from c.", "The heat capacity is 2.22 MJ/(m³ K). In displacements as large as classical thermal motion's, the cubic forces are 19% of the harmonic ones. The strongest bonds set that figure, which says little of a loosely held atom. Over all the modes, most of which carry little heat, the phonons' widths are on average 20.3% of their frequencies, and would be 13.1% without four-phonon scattering. Four-phonon collisions make 24% of the scattering of those that carry the heat.", "Half of the heat is carried by phonons below 48 cm⁻¹, and nine tenths below 481, in a spectrum that reaches 681 and whose widest gap runs from 396 to 440. Half is carried by free paths of over 15 nm, in modes that hold 0.48% of the heat capacity. Half is carried by phonons that are faster than 2.8 km/s, and half by those that live longer than 5.2 ps. These medians follow whichever modes still carry the heat, so more scattering can raise them.", "By frequency, in steps of 100 cm⁻¹ from zero, the shares of the heat are 74, 6, 3, 4, 6 and 3%, with 4% above 600. By branch, counted from the lowest at each wavevector, the first 6 carry 17, 31, 23, 2, 1 and 0%, and the other 30 together 26%.", "These are the 8 modes with the largest shares of the heat on this mesh of 910 wavevectors, each with its number of equivalent wavevectors, its frequency, speed and lifetime, and their joint share: branch 2 at q = (1/5, 0, 0), ×2, 15 cm⁻¹, 2.9 km/s, 240 ps, 9.9%; branch 3 at q = (1/5, 0, 0), ×2, 30 cm⁻¹, 5.7 km/s, 23 ps, 3.6%; branch 3 at q = (1/5, 1/13, 0), ×4, 45 cm⁻¹, 5.4 km/s, 9.9 ps, 3.0%; branch 2 at q = (2/5, 0, 0), ×2, 30 cm⁻¹, 2.8 km/s, 65 ps, 2.1%; branch 3 at q = (0, 1/13, 0), ×2, 38 cm⁻¹, 5.8 km/s, 8.5 ps, 1.9%; branch 3 at q = (0, 1/13, 1/7), ×4, 46 cm⁻¹, 5.0 km/s, 6.8 ps, 1.8%; branch 3 at q = (1/5, 1/13, −1/7), ×4, 48 cm⁻¹, 5.0 km/s, 6.2 ps, 1.6%; branch 2 at q = (0, 1/13, 0), ×2, 18 cm⁻¹, 2.8 km/s, 27 ps, 1.4%. The modes nearest Γ also stand for the longer waves that the mesh misses, so their shares, and those of the lowest frequencies, depend on the mesh. The four-phonon rates are sampled at random, so the lifetime and share of a mode that is scattered mostly that way can be far off.", "It would be 34% higher without four-phonon scattering, the same with one isotope of each element, and the same by relaxation times, which treat every collision as resisting the flow. Tunnelling between modes gives 22% of it, or 0.40 W/(m K), which is left out of the shares of the heat above. Our own correction for the longest sound waves, which phono3py's mesh samples poorly, gives 10% of the conductivity. In grains of 100 nm, whose walls scatter every phonon, it is 1.44 W/(m K), or 80% as much. That includes 0.40 W/(m K) of tunnelling, which was calculated again with the walls' scattering added to the modes' widths. Of the heat in those grains, tunnelling aside, half is carried below 62 cm⁻¹ and nine tenths below 502, and the lowest three branches carry 61%. With tunnelling, the conductivity within such a grain is 1.60 W/(m K) along a, 1.63 along b and 1.08 along c. Tunnelling isn't calculated again for the mean values without four-phonon scattering and with one isotope of each element, but is held at 0.40 W/(m K).", "By the fitted force constants, the lowest optical mode at Γ is 82 cm⁻¹, moving the atoms mostly along b, with 88% of its kinetic energy on Ba and 10% on Sr; and the lowest mode of the waves that double the cell, at q = (1/2, 1/2, 0), is 22 cm⁻¹, moving the atoms mostly along c, with 37% of its kinetic energy on O (36% on O1), 33% on Sr and 28% on Ba. Under 40 cm⁻¹ the fit can be off by tens of cm⁻¹, and can hide a weak instability. A mode can be low because its atoms are heavy, so these shares needn't show which atom is held most loosely.", "At 300 K its phonons are strongly damped. Heat then also shifts their frequencies, which is left out, and can change the value by a third or more.", "In its harmonic spectrum, by frozen waves, a mode at Γ or on the zone's boundary is too soft, beside the calculation's noise, to be sure of its frequency or that it's real.", "The remaining notes are on the crystal's structure and ground state.", "In our tests on compounds of Rh, Ir, Pd, Pt or Au with oxygen or a halogen, so narrow a gap in r²SCAN was typically 45 to 65% narrower than HSE06's, which may itself be too wide."]}, "run_times": {"this_property": ["Drawing of randomly displaced supercells: 1 s on 4 vCPUs (AMD EPYC).", "r²SCAN single point, 96 runs: from 7 s (48 atoms, 12 k-points) to 42 s (60 atoms, 3×3×3 k-mesh) on 16 vCPUs, summing to 23 min.", "r²SCAN single point, 26 runs (36 atoms): from 19 s (2×2×2 k-mesh) to 32 s (12 k-points) on 4 vCPUs (AMD EPYC), summing to 11 min.", "r²SCAN DFPT permittivity and Born charges with their ground state (12 atoms, 120 k-points, further k-points of its own for the field's response): 2.4 min on 16 vCPUs (AMD EPYC).", "phono3py and FourPhonon, phonon Boltzmann transport with three-phonon scattering and randomly sampled four-phonon processes, after a fit of force constants to given forces (12 atoms, 910 three-phonon q-points): 13 min on 16 vCPUs (AMD EPYC).", "Together these used 11 vCPU-hours."]}}